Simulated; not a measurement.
{"material": "amorphous Bi₁₀Te₉₀ oxide", "family": "optical oxide films and glasses", "design": {"base": "Te", "second": "Bi", "second_percent": 10, "third": null, "third_percent": 0, "fourth": null, "fourth_percent": 0}, "nominal_atomic_percent": {"Bi": 3.39, "O": 66.1, "Te": 30.51}, "method": "One cell of this glass, which learned potentials quenched from the melt and DFT then relaxed. One cell's values scatter about the glass's. Springs kept the hot anions from pairing. So fast a quench leaves more disorder than a real glass has, and the composition may really crystallise or unmix. VASP then calculated the cells in r²SCAN+rVV10 at one k-point, without spin. A cell counts as relaxed if no force is over 0.15 eV/Å. A learned potential proposes how the ions follow a strain or a field, and directions in which it slides are pinned. That can leave one cell's modulus a fifth too high. The moduli are Voigt's averages, an upper bound. Neighbours are counted within 1.32 times the cation's usual distance to its three nearest anions, and their means are over the cations. The mean bond length averages each kind of bond's median. The formation energy is from the elements' crystals and molecules, whose runs had their own cutoff and k-meshes, with no correction. The electrons' responses are plain r²SCAN's. The spectrum is of independent electrons on a finer mesh, with the empty bands raised by HSE06's shift. Tauc's line is fitted where α is 30,000 to 200,000 per cm, and no gap is given where it ends well below the cells' lowest transitions. The index is at 633 nm, from ε∞ in a finite field, with that spectrum's dispersion.", "check_against_measurements": {"summary": "Against measurements on dense films and bulk glasses of oxides and oxynitrides, this method's mean error, and its root-mean-square error in a change, were: density 1% low and 5% (45 cases); Young's modulus 18% low and 21% (29 cases); index 1% high and 3% (34 cases); dielectric constant κ 3% low and 37% (76 cases); Tauc gap 13% low and 23% (31 cases, and 1 with no value). Over amorphous materials of all sorts, they were 1% high and 2% for 50 bond lengths, and 1% high and 13% for 53 coordination numbers. No formation energy or thermal conductivity was compared.", "properties": {"density": {"bar": "met", "least_change_taken_as_resolved": "12%"}, "Young's modulus": {"bar": "missed, with an error in a change of 21% (23% among films), against a bar of 11% and 64% for predicting no change", "least_change_taken_as_resolved": "26%"}, "refractive index": {"bar": "missed, with an error in a change of 4.1% among films, against a bar of 3.5% and 19% for predicting no change", "least_change_taken_as_resolved": "7%"}, "dielectric constant κ": {"bar": "missed, with an error in a change of 37% (45% among films), against a bar of 15% and 90% for predicting no change", "least_change_taken_as_resolved": "57%"}, "Tauc gap": {"bar": "missed, with an error in a change of 23%, against a bar of 9% and 39% for predicting no change", "least_change_taken_as_resolved": "26%"}, "mean bond length": {"bar": "missed, with an error in a change of 2.7% among films, against a bar of 2% and 22% for predicting no change", "least_change_taken_as_resolved": "4%"}, "mean coordination number": {"bar": "missed, with an error in a change of 13% (15% among films), against a bar of 10% and 69% for predicting no change", "least_change_taken_as_resolved": "17%"}}}, "atoms_in_the_cell": {"Bi": 2, "O": 65, "Te": 31}, "density_g_per_cm3": 5.707, "youngs_modulus_gpa": 51.572, "mean_coordination": 4.485, "mean_bond_length_angstrom": 2.034, "formation_energy_ev_per_atom": -1.114, "bulk_modulus_gpa": 31.315, "shear_modulus_gpa": 21.041, "failures": [], "structure_from_the_learned_potential": {"cubic_cell_side_angstrom": 11.46, "positions_angstrom": {"Bi": [[7.939, 7.148, 6.216], [0.737, 8.089, 1.487]], "O": [[5.1, 1.059, 4.388], [0.964, 9.971, 9.254], [0.793, 5.934, 8.05], [6.944, 9.884, 8.888], [2.615, 9.011, 2.767], [0.194, 1.158, 8.543], [3.241, 4.794, 0.714], [1.458, 0.835, 10.878], [8.401, 9.343, 6.483], [3.031, 6.544, 4.15], [4.034, 0.005, 2.159], [1.822, 3.249, 4.643], [4.129, 2.492, 1.834], [4.968, 0.074, 9.581], [6.777, 5.066, 6.79], [3.651, 2.387, 6.236], [4.482, 4.456, 5.174], [11.182, 3.953, 3.214], [1.146, 10.126, 4.721], [0.7, 7.713, 4.182], [6.879, 8.086, 0.676], [10.75, 0.875, 1.075], [0.945, 10.284, 0.747], [4.755, 9.453, 4.027], [4.587, 6.429, 10.331], [9.679, 6.556, 7.323], [11.182, 1.402, 3.557], [9.558, 7.332, 1.397], [5.916, 1.153, 0.315], [0.574, 5.689, 1.247], [8.303, 4.662, 1.732], [4.982, 7.398, 2.427], [8.103, 6.02, 10.944], [2.786, 1.063, 8.538], [11.013, 8.504, 11.034], [8.381, 2.881, 11.24], [2.547, 7.662, 0.35], [9.702, 9.591, 9.042], [4.696, 6.759, 7.537], [1.076, 2.922, 1.067], [7.969, 0.494, 10.086], [8.821, 9.929, 0.8], [6.936, 7.319, 8.47], [10.427, 9.753, 3.087], [8.329, 5.156, 4.807], [1.249, 1.134, 5.915], [11.271, 4.989, 5.601], [8.967, 2.608, 4.291], [5.338, 9.117, 6.631], [10.568, 11.014, 6.777], [9.177, 4.318, 9.398], [0.998, 8.514, 6.79], [3.722, 2.669, 10.367], [3.631, 11.108, 5.898], [1.538, 3.355, 7.652], [6.399, 10.6, 2.244], [8.829, 3.2, 6.889], [6.689, 2.796, 8.985], [5.865, 0.59, 7.094], [8.563, 0.329, 2.943], [9.395, 7.546, 4.431], [7.448, 6.814, 2.949], [5.451, 5.002, 2.904], [4.174, 4.224, 7.981], [2.425, 7.726, 9.064]], "Te": [[11.359, 2.997, 4.937], [4.607, 3.529, 0.306], [10.714, 4.952, 7.433], [8.503, 2.454, 9.266], [11.149, 10.382, 10.603], [0.923, 11.242, 7.297], [9.226, 6.024, 3.106], [5.635, 1.114, 2.306], [4.51, 9.498, 2.122], [6.244, 6.288, 1.493], [1.204, 0.828, 1.297], [8.432, 9.893, 2.646], [2.734, 6.336, 10.494], [0.589, 7.9, 8.496], [2.446, 8.557, 4.678], [8.694, 10.599, 7.839], [10.89, 9.075, 4.87], [4.886, 6.13, 4.356], [5.406, 8.5, 8.426], [1.498, 4.394, 2.209], [5.761, 5.386, 8.399], [9.664, 1.876, 2.485], [5.558, 10.856, 5.527], [6.459, 11.036, 10.691], [9.285, 4.594, 11.445], [2.931, 1.231, 4.863], [7.635, 3.478, 5.492], [1.565, 2.306, 9.38], [4.783, 1.616, 8.412], [2.906, 4.249, 6.458], [8.625, 7.991, 11.294]]}}, "structure_relaxed_by_dft": {"cubic_cell_side_angstrom": 11.635, "positions_angstrom": {"Bi": [[8.122, 7.222, 6.276], [0.764, 8.194, 1.483]], "O": [[5.119, 1.05, 4.433], [0.94, 10.093, 9.402], [0.746, 6.028, 8.114], [7.081, 10.03, 8.941], [2.643, 9.134, 2.787], [0.337, 1.143, 8.662], [3.166, 4.816, 0.752], [1.49, 0.839, 11.071], [8.634, 9.39, 6.65], [3.093, 6.676, 4.148], [4.084, 0.011, 2.172], [1.796, 3.193, 4.714], [4.168, 2.493, 1.807], [5.144, 0.15, 9.735], [6.854, 5.208, 6.829], [3.687, 2.421, 6.286], [4.494, 4.541, 5.197], [11.335, 3.963, 3.299], [1.143, 10.243, 4.778], [0.703, 7.859, 4.206], [7.03, 8.223, 0.739], [10.929, 0.884, 1.107], [0.928, 10.439, 0.747], [4.727, 9.662, 4.096], [4.546, 6.432, 10.492], [9.841, 6.559, 7.377], [11.322, 1.392, 3.616], [9.718, 7.498, 1.475], [6.063, 1.14, 0.366], [0.539, 5.762, 1.34], [8.486, 4.782, 1.7], [5.155, 7.628, 2.505], [8.344, 6.209, 11.121], [2.936, 1.085, 8.723], [11.178, 8.63, 11.226], [8.531, 2.936, 11.442], [2.542, 7.726, 0.329], [9.822, 9.729, 9.242], [4.762, 6.905, 7.655], [1.051, 2.951, 1.142], [8.091, 0.514, 10.255], [8.96, 10.081, 0.898], [7.037, 7.445, 8.489], [10.548, 9.958, 3.211], [8.477, 5.243, 4.802], [1.288, 1.096, 6.056], [11.472, 4.948, 5.752], [9.108, 2.633, 4.343], [5.402, 9.294, 6.712], [10.833, 11.093, 6.941], [9.19, 4.39, 9.581], [1.006, 8.604, 6.901], [3.775, 2.773, 10.537], [3.64, 11.294, 5.978], [1.729, 3.414, 7.871], [6.443, 10.779, 2.34], [9.055, 3.456, 6.92], [6.829, 2.801, 9.109], [5.816, 0.609, 7.193], [8.701, 0.368, 2.91], [9.558, 7.667, 4.446], [7.589, 6.893, 2.991], [5.463, 5.182, 2.909], [4.324, 4.305, 7.976], [2.379, 7.781, 9.211]], "Te": [[11.521, 3.006, 4.997], [4.584, 3.637, 0.345], [10.86, 4.967, 7.552], [8.617, 2.502, 9.508], [11.322, 10.489, 10.753], [0.975, 11.357, 7.446], [9.385, 6.164, 3.123], [5.656, 1.12, 2.356], [4.6, 9.681, 2.191], [6.337, 6.469, 1.566], [1.202, 0.803, 1.288], [8.59, 10.104, 2.735], [2.706, 6.412, 10.633], [0.568, 7.955, 8.57], [2.459, 8.691, 4.673], [8.797, 10.661, 8.004], [11.088, 9.208, 4.949], [4.91, 6.212, 4.43], [5.549, 8.658, 8.48], [1.469, 4.433, 2.251], [5.852, 5.517, 8.421], [9.863, 1.887, 2.515], [5.538, 11.071, 5.604], [6.578, 11.277, 10.895], [9.421, 4.694, 11.599], [2.898, 1.25, 4.969], [7.855, 3.572, 5.516], [1.671, 2.299, 9.527], [4.891, 1.66, 8.557], [2.983, 4.263, 6.563], [8.773, 8.148, 11.553]]}}, "run_times": ["melt and quench on the learned potential PET-MAD-S 1.6 (with VASP's single points, to correct its pressure), 6 runs (98 to 103 atoms): 9,676 to 9,956 s each on 4 vCPUs (AMD EPYC).", "r²SCAN+rVV10 relaxation in VASP, 6 runs (98 to 103 atoms): 822 to 3,404 s each on 16 vCPUs (AMD EPYC).", "r²SCAN response to a field in VASP, 4 runs (98 to 100 atoms): 1,854 to 2,362 s each on 16 vCPUs (AMD EPYC).", "r²SCAN response to a field in VASP (again, by damped steps, as the Born charges had missed their sum rule) (100 atoms): 1,324 s on 16 vCPUs (Intel Xeon).", "r²SCAN+rVV10 force constants in VASP, 4 runs (98 to 100 atoms): 715 to 1,127 s each on 16 vCPUs (AMD EPYC).", "r²SCAN+rVV10 elastic constants in VASP, 6 runs (98 to 103 atoms): 1,045 to 1,799 s each on 16 vCPUs (AMD EPYC, Intel Xeon).", "HSE06 levels in VASP, 4 runs (98 to 100 atoms): 269 to 386 s each on 16 vCPUs (AMD EPYC).", "r²SCAN optical spectrum in VASP, 4 runs (98 to 100 atoms): 501 to 1,006 s each on 16 vCPUs (AMD EPYC)."]}